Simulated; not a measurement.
{"molecule": "GaBr3(NHMe2)", "what": "The cross section and rate for the ionisation of tribromo(dimethylamine)gallium by electrons, with its polarisability, in the gas", "formula": "C2H7Br3GaN", "ligands": {"NHMe2": "dimethylamine"}, "about": "Each species is calculated as one molecule in vacuum, in its lowest form found. Molecules are chosen to fill series, and some have never been made.", "series": ["The ions of MBr3(NHMe2), in the gas", "The ions of Ga(NHMe2)X3, in the gas", "The ions of GaBr3L (L neutral), in the gas"], "method": {"structure": "The lowest form found of the neutral, a singlet, from starts that the learned potential OrbMol-v2 proposed. It was relaxed in ωB97X-D3(BJ), in PySCF.", "cross_section": "The binary-encounter-Bethe (BEB) model of Kim and Rudd (Phys. Rev. A 50, 3954), a formula with no fitted constant, on the binding and kinetic energies of Hartree–Fock orbitals from PySCF 2.15.1. Those are in def2-TZVP. The level with the largest share (84%) of the orbital that ωB97X-D3(BJ)'s ion lacks is moved to ωB97M-V's vertical ionisation energy, as is any that lies above that, and the others keep Hartree–Fock's energies, which are often too deep. The rates depend strongly on those levels, so they're rougher than the peak. It's the total over all the ions that a collision gives, but leaves out excitation followed by autoionisation. Orbitals of like energies are listed together. Atoms beyond Ne have that basis uncontracted, and SBKJC core potentials, after Huo and Kim (Chem. Phys. Lett. 319, 576). Ionisation from those cores is left out.", "on_G₀W₀'s_levels": "The same sum, on ωB97X-D3(BJ)'s orbitals in that basis, with their binding energies from PySCF's G₀W₀ (density-fitted, by analytic continuation), and with no level moved. Each estimates a band of the photoelectron spectrum, without spin–orbit coupling, though beyond about 20 eV a real band often breaks up into satellites. Levels that DFT puts deeper than 40 eV only keep DFT's energies, and are marked so. A level's make-up is Löwdin's, in the free atoms' orbitals.", "dipole_and_polarisability": "ωB97M-V without its VV10 term, in PySCF, with all electrons in x2c-TZVPPall and diffuse functions. The polarisability is the electronic part alone, from the dipole in small static fields."}, "checks_against_measurements": ["On 13 measured peak cross sections of main-group molecules (etchants, CO2 and halides of Si, Ga, Ge and Sn), BEB on Hartree–Fock's levels is off by a mean of 1.54 Å² (20.6%), and it misses the limits that were set beforehand (20% in values, 50% in their differences, and 85% of those with the right sign). Its mean signed error is -9.8%, and its largest is 3.71 Å². Its differences between related molecules are 38% off, and 10 of the 11 that are clearly not zero have the right sign. On those 13, BEB on G₀W₀'s levels is off by 22.7%, and misses the limits too. On 7 more (alcohols, oxides of nitrogen and C2H2), which are too few to judge, the two are off by 12.5% and 20.6%, or 16.1% and 19.5% with a rough value for SiMe4.", "The rates, and the cross sections away from the peak, aren't checked.", "On 240 measured photoelectron bands up to 20 eV, of 50 small closed-shell molecules with no metal (matched in order), G₀W₀ is off by a mean of 0.24 eV (1.6%) and at most 1.0 eV, which passes the limit of 3% that was set beforehand. On 58 measured first bands of closed shells, many with heavy atoms, G₀W₀ is off by a mean of 0.15 eV (1.3%) and at most 0.5 eV, which passes the limit of 3% that was set beforehand. Radicals' aren't checked.", "On 16 measured polarisabilities (of hydrides, halides, three metallocenes and OsO4), ωB97M-V is off by a mean of 0.31 Å³ (3.6%), which passes the limit of 6% that was set beforehand, as do its trends. It had no case like this one, so this counts as unchecked."], "vertical_ionisation_energy_eV": {"ωB97M-V": 10.02, "PBE0-D3(BJ)": 9.51, "r²SCAN-D4": 9.28, "B2GP-PLYP-D3(BJ)": 9.89, "CCSD(T)": 10.04}, "Hartree–Fock_orbitals_[binding_eV,kinetic_eV,electrons]": [[10.7, 18.7, 2, "moved to the ionisation energy"], [10.9, 20.4, 4], [11.2, 19.9, 4], [11.4, 21.9, 2], [12.6, 19.8, 4], [13.3, 34.9, 2], [15.5, 33.1, 2], [15.6, 25.8, 2], [15.9, 29.0, 2], [16.4, 27.8, 2], [18.0, 35.7, 2], [19.2, 29.9, 2], [20.3, 32.7, 2], [25.2, 39.0, 2], [27.1, 25.4, 2], [27.3, 20.3, 2], [27.5, 32.8, 2], [27.8, 16.4, 2], [33.4, 344.2, 10], [35.4, 65.5, 2], [124.5, 166.7, 6], [180.5, 88.5, 2], [307.5, 435.9, 4], [426.1, 601.9, 2]], "BEB_cross_section_Å²": {"12 eV": 0.923, "15 eV": 3.92, "20 eV": 8.94, "30 eV": 15.6, "50 eV": 20.8, "70 eV": 21.6, "100 eV": 20.7, "200 eV": 16.1, "500 eV": 9.44, "1000 eV": 5.76}, "its_peak": {"eV": 68, "Å²": 21.6}, "BEB_rate_coefficient_for_Maxwellian_electrons_m³_per_s": {"kT = 2 eV": {"value": 5.7e-16, "with_the_methods'_highest_and_lowest_ionisation_energies": [5.7e-16, 6.7e-16]}, "kT = 3 eV": {"value": 4.9e-15, "with_the_methods'_highest_and_lowest_ionisation_energies": [4.9e-15, 5.4e-15]}, "kT = 5 eV": {"value": 3.2e-14, "with_the_methods'_highest_and_lowest_ionisation_energies": [3.2e-14, 3.4e-14]}, "kT = 10 eV": {"value": 1.6e-13, "with_the_methods'_highest_and_lowest_ionisation_energies": [1.6e-13, 1.6e-13]}}, "on_G₀W₀'s_levels": {"G₀W₀_levels_[binding_eV,kinetic_eV,electrons,make-up]": [[10.1, 19.0, 2, "100% Br 4p"], [10.3, 21.4, 4, "98% Br 4p"], [10.6, 21.0, 4, "98% Br 4p"], [10.7, 24.8, 2, "84% Br 4p"], [11.9, 20.9, 4, "80% Br 4p"], [12.3, 36.3, 2, "33% N 2p, 27% Br 4p"], [14.7, 32.2, 4, "47% C 2p, 34% H 1s"], [14.9, 24.1, 2, "33% Br 4p, 21% C 2p"], [15.4, 28.3, 2, "60% C 2p, 36% H 1s"], [16.8, 37.1, 2, "45% C 2p, 32% N 2p"], [17.6, 30.3, 2, "36% C 2p, 29% N 2p"], [18.6, 34.0, 2, "39% N 2p, 30% C 2p"], [22.7, 42.1, 2, "35% H 1s, 28% C 2s"], [23.3, 48.1, 2, "78% Br 4s"], [23.8, 39.6, 2, "77% Br 4s"], [23.8, 44.5, 4, "39% Br 4s, 24% C 2s"], [26.9, 317.3, 2, "91% Ga 3d"], [26.9, 335.2, 8, "95% Ga 3d"], [30.4, 50.5, 2, "49% N 2s"], [106.4, 165.6, 6, "100% Ga 3p", "DFT's"], [157.2, 87.9, 2, "99% Ga 3s", "DFT's"], [281.4, 435.5, 4, "99% C 1s", "DFT's"], [394.9, 601.4, 2, "100% N 1s", "DFT's"]], "BEB_cross_section_Å²": {"12 eV": 1.47, "15 eV": 4.95, "20 eV": 10.6, "30 eV": 17.8, "50 eV": 23.2, "70 eV": 23.9, "100 eV": 22.8, "200 eV": 17.7, "500 eV": 10.4, "1000 eV": 6.33}, "its_peak": {"eV": 67, "Å²": 23.9}, "BEB_rate_coefficient_for_Maxwellian_electrons_m³_per_s": {"kT = 2 eV": 7.8e-16, "kT = 3 eV": 6.2e-15, "kT = 5 eV": 3.8e-14, "kT = 10 eV": 1.8e-13}, "agreement": "Its first level, at 10.11 eV, is within 1% of ωB97M-V's vertical ionisation energy without its spin–orbit shift. Its peak is 11% above that on Hartree–Fock's levels, and its rate at kT = 3 eV is 27% above theirs."}, "in_ωB97M-V": {"dipole_moment_D": 6.37, "mean_polarisability_Å³": 18.9}, "atoms_in_ωB97X-D3(BJ)_Å": "Ga 0.000 0.000 0.000; Br 0.088 -0.695 -2.188; Br -0.536 -1.607 1.555; Br -0.969 2.051 0.376; C 2.510 1.470 -0.412; N 1.970 0.375 0.425; C 2.792 -0.853 0.333; H 1.891 2.366 -0.277; H 3.554 1.686 -0.139; H 2.461 1.159 -1.464; H 1.954 0.684 1.396; H 2.376 -1.618 1.001; H 3.837 -0.640 0.606; H 2.749 -1.222 -0.701", "run_times": ["ωB97X-D3(BJ) relaxations of a neutral species, with its vibrations, and its single points in four functionals and with spin–orbit coupling, and its ions at that structure, its Hartree–Fock orbitals and its dipole in small fields, in PySCF (14 atoms): 1,395 s on 8 vCPUs (AMD EPYC).", "ωB97X-D3(BJ) single points of a neutral and its cation, with the neutral's Hartree–Fock orbitals and G0W0 levels, in PySCF (14 atoms): 1,179 s on 8 vCPUs (AMD EPYC)."]}